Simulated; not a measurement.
{"formula": "Y3ZnAl2", "space_group": "P4/mmm", "property": "surface energy and work function", "of": {"face": "(0 0 1)", "terminations": ["Zn, with Y at 1.76 Å beneath it as cut", "Y, with Al at 1.85 Å, Y at 3.74 Å and Al at 5.62 Å beneath it as cut"]}, "method": {"name": "r²SCAN on a slab", "program": "dft", "known_error": "In our r²SCAN tests, work functions were 0.2 eV too low on average and up to 0.7 (37 faces of 16 crystals), and five elements' mean surface energies within 21% of measurement; compounds' are untested."}, "notes": ["The surface stress is rough: in our test on one face of a metal, it went from 0.8 to 1.9 N/m with the mesh and the thickness.", "The cut breaks 31.6 Y–Zn (3.07 Å) and 7.9 Y–Y (3.52 Å) bonds per nm², for the two new faces together.", "The slab's two sides differ, so its energy and stress are their means, and any pair of numbers is in the order of the terminations.", "The slab is bare and stoichiometric. A learned potential (PET-OMat) chose its cut and starting positions, from which r²SCAN relaxed it, with its middle held. A reconstruction may have been missed, and no other thickness was tried."], "structure": {"cell": {"a": 3.557, "c": 10.994}, "sites": [["Y", "1a", 0, 0, 0], ["Y", "2g", 0, 0, 0.3399], ["Zn", "1d", 0.5, 0.5, 0.5], ["Al", "2h", 0.5, 0.5, 0.1716]], "relaxed_in": "r²SCAN", "starting_structure": "a calculated one from the Alexandria database", "slab": {"atoms": 6, "thickness_A": 11.0, "surface_cell": {"a": 3.56, "b": 3.56, "gamma": 90.0}}}, "values": {"mean_surface_energy_J_per_m2": 1.45, "work_function_eV": [4.25, 3.48], "mean_tensile_surface_stress_averaged_over_directions_N_per_m": 1.1, "outer_atoms_move_out_from_slab_middle_A": [{"Zn": -0.06}, {"Y": -0.06}]}, "ground_state": {"method": "r²SCAN", "program": "dft", "energy_above_hull_meV_per_atom": 15, "magnetic_order": "none"}, "run_times": {"this_property": ["The learned potential PET-OMat, first guess at the structure, which DFT may not use (6 atoms): 7 s on 4 vCPUs (Intel Xeon).", "The learned potential PET-OMat, screening and relaxations of candidate slabs, 4 runs (at most 112 atoms): from 19 s (1 face) to 3.0 min (14 faces) on 16 vCPUs, summing to 4.6 min.", "r²SCAN relaxation in a fixed cell, 3 runs (cell with vacuum): from 62 s (48 atoms, 22 k-points, 7 steps) to 75 s (24 atoms, 44 k-points, 4 steps) on 16 vCPUs, summing to 3.5 min.", "r²SCAN relaxation in a fixed cell (6 atoms, 121 k-points, cell with vacuum, 4 steps): 23 s on 4 vCPUs (Intel Xeon).", "r²SCAN single point, 4 runs: from 19 s (12 atoms, 912 k-points) to 87 s (30 atoms, 64 k-points, cell with vacuum) on 16 vCPUs, summing to 3.8 min.", "r²SCAN single point, 4 runs (6 atoms): from 24 s (256 k-points, cell with vacuum) to 70 s (1,664 k-points) on 4 vCPUs (Intel Xeon), summing to 2.6 min.", "Together these used 3.4 vCPU-hours.", "These runs were for 4 cuts of its faces together."]}}